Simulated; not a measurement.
{"formula": "CdPdF6", "space_group": "R-3", "property": "point defect", "of": {"defect": "interstitial Pd"}, "method": {"name": "DD-RSH-CAM supercell at one k-point, with the atoms held where r²SCAN left them after a search in PBEsol, and corrected for its size", "program": "VASP 6.6.1, with our DFT code for the band gap and the permittivities, and pydefect 0.10.1 for the correction"}, "notes": ["Charges from +4 to −2 were calculated, in a supercell of 64 atoms whose images lie 10.2 Å apart. There, at one mean-value k-point, away from Γ, VASP relaxed 24 defect structures with PBEsol, and then, with r²SCAN, the best at each charge that the defect held. A relaxation stops, often at its first step in the second functional, once it is predicted to gain under 4 meV more in the first or 8 meV in the second, and that gain is counted. One that runs out of steps may have up to 50 meV left. The size correction (after Kumagai and Oba) uses a static permittivity of 5.4 to 6.2 by axis.", "Only its likeliest places were calculated, so a lower one may have been missed.", "The remaining notes are on the crystal's structure and ground state.", "In our tests on compounds of Rh, Ir, Pd, Pt or Au with oxygen or a halogen, the gap in r²SCAN was typically 30 to 50% narrower than HSE06's, which may itself be too wide."], "caution": "Some of these results are doubtful; see the notes after them.", "structure": {"cell": {"a": 5.085, "c": 14.476}, "sites": [["Cd", "3a", 0, 0, 0], ["Pd", "3b", 0, 0, 0.5], ["F", "18f", 0.0217, 0.3673, 0.0892]], "relaxed_in": "r²SCAN", "starting_structure": "a calculated one from the Materials Project"}, "values": {"stable_charges": null, "transition_levels": null}, "ground_state": {"method": "r²SCAN", "program": "our DFT code", "energy_above_hull_meV_per_atom": 0, "magnetic_order": "none"}, "notes_on_the_results": {"notes": ["VASP then ran DD-RSH-CAM on seven of the defect's structures and on the perfect cell, with the atoms held. Those are the states that were stable in r²SCAN or might become so, with any other spin that lay lowest in PBEsol but that neither of the two could hold, and the hybrid hasn't tested any other charge. The valence-band top is the perfect cell's highest level, moved by r²SCAN's step from its k-point to the true top, and the gap of 7.3 eV is DD-RSH-CAM's by our DFT code. DD-RSH-CAM's share of exact exchange falls from 100% at short range to 32% at long range, which is the inverse of the crystal's electronic permittivity, and is half way between at 0.4 Å. Where a band edge is made of d levels whose shell isn't full, DD-RSH-CAM's gap can be far too wide: by 1 to 3 eV in the monoxides from MnO to NiO (Liu et al., 2020, J. Phys.: Condens. Matter 32, 015502). In our tests it is 0.7 eV too wide in TiO₂, whose shell is empty, and in LiCoO₂, whose cobalt has no moment, it is 6.5 eV where HSE06 gives 4.2.", "Its levels in DD-RSH-CAM aren't settled, since not every run finished soundly.", "Counting from the valence-band top, the study from r²SCAN's energies, in HSE06's gap of 4.1 eV, has (+3/+2) at 0.42 eV; (+2/+1) at 2.07 eV; (+1/0) at 3.20 eV; (0/−1) at 3.48 eV. That puts (+3/+2) 3.67 eV, (+2/+1) 2.01 eV, (+1/0) 0.88 eV and (0/−1) 0.60 eV below HSE06's conduction-band bottom. Not all of that study's levels are settled.", "These further numbers aren't settled. By DD-RSH-CAM's own states, at +4, +3, +2, +1, 0 and −1, (+3/+2) lies 1.61 eV above the valence-band top, (+2/+1) lies 3.56 eV below the conduction-band bottom and (+1/−1) lies 1.91 eV below the conduction-band bottom."], "on_the_method": {"known_error": "This sort of defect wasn't checked systematically, but donors' levels deeper than 0.1 eV were 0.4 eV from measured ones on average, and anion vacancies' 0.2 eV."}}, "run_times": {"this_property": ["Our DFT code, r²SCAN DFPT permittivity and Born charges with their ground state (8 atoms, 162 k-points, further k-points of its own for the field's response): 9 s on 16 vCPUs (AMD EPYC).", "Our DFT code, RPA@r²SCAN dielectric matrix at one q-point with its ground state (8 atoms, 4 k-points, 970 empty bands, 150 eV screening cutoff): 15 s on 16 vCPUs (Intel Xeon).", "Our DFT code, DD-RSH-CAM single point (8 atoms, 98 k-points): 29 s on 16 vCPUs (Intel Xeon).", "Our DFT code, DD-RSH-CAM's screened stand-in single point with band energies (8 atoms, 98 k-points, bands at 1 k-point): 37 s on 16 vCPUs (Intel Xeon).", "Our DFT code, r²SCAN single point (8 atoms, 98 k-points): 5 s on 4 vCPUs (Intel Xeon).", "Our DFT code, HSE06 single point with band energies (8 atoms, 98 k-points, bands at 1 k-point): 40 s on 16 vCPUs (Intel Xeon).", "Our DFT code, r²SCAN single point with band energies (8 atoms, 196 k-points, bands at 4 k-points): 10 s on 4 vCPUs (Intel Xeon).", "Our DFT code, r²SCAN DFPT Γ-point phonons, permittivity and Born charges with their ground state (8 atoms, 162 k-points, further k-points of its own for the field's response): 20 s on 16 vCPUs (Intel Xeon).", "pydefect, finite-size charge corrections, 32 runs: 1 to 4 s each on 4 vCPUs, summing to 74 s.", "Its runs, timed or not, include those on the perfect crystal, and the semilocal search for the defect's structures."]}}